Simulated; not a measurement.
{"formula": "CuMg2Cl6", "space_group": "C2/m", "property": "electric field gradients and quadrupole couplings", "method": {"name": "r²SCAN+U+rVV10 (U = 3 eV on Cu)", "program": "dft", "known_error": "In our tests on 74 crystals, none a known magnet or with a U, 83 quadrupole couplings lay typically 10% from the measured ones, but small ones can be far off, and in four salts with nearly degenerate d orbitals Fe's Mössbauer splittings were mostly 1.6 to 3 times too large."}, "notes": ["The gradients are for atoms at rest. Vzz is the tensor's principal value of largest size. A coupling is the size of eQVzz/h, for the isotope's tabulated quadrupole moment Q (Stone, IAEA, INDC(NDS)-0833, 2021). A site's number counts its element's sites in the structure's order.", "The gradients are those of the magnetic state, whose order, uneven filling of the orbitals or slight distortion can give a site a gradient or an asymmetry that the structure's symmetry forbids. Where it makes a site's atoms differ, the largest is given. An NQR line leaves out the hyperfine field of that order, which would split it.", "The remaining notes are on the crystal's structure and ground state.", "In our tests on five chlorides and bromides, the gap in r²SCAN with a U was up to 1.5 eV too narrow.", "r²SCAN+U+rVV10 can choose the wrong magnetic order, or give one to a crystal that really has none."], "caution": "Some of these results are doubtful; see the notes after them.", "structure": {"cell": {"a": 13.17, "b": 3.638, "c": 8.42, "beta": 106.05}, "sites": [["Cu", "2a", 0, 0, 0], ["Mg", "4i", 0.3284, 0, 0.6774], ["Cl", "4i", 0.0328, 0, 0.283], ["Cl", "4i", 0.3066, 0, 0.3734], ["Cl", "4i", 0.365, 0, 0.9744]], "relaxed_in": "r²SCAN+U+rVV10 (U = 3 eV on Cu)", "starting_structure": "a calculated one from the Alexandria database"}, "values": {"sites": {"Cu": {"Vzz_1e21_V_per_m2": 22.0, "asymmetry": 0.04, "Vzz_axis": "towards a neighbouring Cl", "isotope": "63Cu", "quadrupole_coupling_size_MHz": 117, "highest_NQR_line_MHz": 58.5}, "Mg": {"Vzz_1e21_V_per_m2": -0.75, "asymmetry": 0.36, "isotope": "25Mg", "quadrupole_coupling_size_MHz": 3.59, "highest_NQR_line_MHz": 1.05}, "Cl1": {"Vzz_1e21_V_per_m2": 8.98, "asymmetry": 0.22, "isotope": "35Cl", "quadrupole_coupling_size_MHz": 17.7, "highest_NQR_line_MHz": 8.94}, "Cl2": {"Vzz_1e21_V_per_m2": -2.3, "asymmetry": 0.01, "isotope": "35Cl", "quadrupole_coupling_size_MHz": 4.54, "highest_NQR_line_MHz": 2.27}, "Cl3": {"Vzz_1e21_V_per_m2": -2.82, "asymmetry": 0.86, "isotope": "35Cl", "quadrupole_coupling_size_MHz": 5.57, "highest_NQR_line_MHz": 3.11}}}, "ground_state": {"method": "r²SCAN+U+rVV10", "program": "dft", "energy_above_hull_meV_per_atom": 27, "magnetic_order": "antiferromagnetic", "kind_of_order_is_decided_in_this_method": false}, "notes_on_the_results": {"notes": ["By Löwdin's projections, Cu's d orbitals hold 9.39 electrons, and dxy + dx²−y² − (dxz + dyz)/2 − dz² is +0.58, with z along the axis of Vzz. These counts move charge from anions to cations, so they compare only between sites with like neighbours, and to about 0.03 electron. A positive imbalance makes Vzz more positive, but uneven p orbitals, which aren't counted, often outweigh it.", "Where the asymmetry is near 1, Vzz's sign and axis say little.", "The remaining notes are on the crystal's structure and ground state.", "Started from a learned potential's guess instead, DFT relaxes the crystal into another form, with space group P-1 and 21.76 Å³ per atom, which is 12 meV per atom lower, and which the energy above the hull doesn't count.", "The magnetic order is undecided, since the lowest states are too close to rank with confidence.", "The electrons with a U may settle in several states, and this is the lowest that a search found in this cell."]}, "run_times": {"this_property": ["r²SCAN+U+rVV10 single point with electric field gradients (18 atoms, 120 k-points, spin-polarised): 57 s on 16 vCPUs (Intel Xeon).", "r²SCAN+U+rVV10 single point (18 atoms, 120 k-points, spin-polarised): 25 s on 16 vCPUs (AMD EPYC).", "Together these used 22 vCPU-minutes."]}}